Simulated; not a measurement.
{"material": "amorphous Si₈₈B₆Sr₆ oxide", "family": "silicate glasses and oxynitrides", "design": {"base": "Si", "second": "B", "second_percent": 6, "third": "Sr", "third_percent": 6, "fourth": null, "fourth_percent": 0, "nitrogen": 0}, "nominal_atomic_percent": {"B": 2.06, "O": 65.64, "Si": 30.24, "Sr": 2.06}, "method": "One cell of this glass, which learned potentials quenched from the melt and DFT then relaxed. One cell's values scatter about the glass's. Springs kept the hot anions from pairing. So fast a quench leaves more disorder than a real glass has, and the composition may really crystallise or unmix. VASP then calculated the cells in r²SCAN+rVV10 at one k-point, without spin. A cell counts as relaxed if no force is over 0.15 eV/Å. A learned potential proposes how the ions follow a strain or a field, and directions in which it slides are pinned. That can leave one cell's modulus a fifth too high. The moduli are Voigt's averages, an upper bound. Neighbours are counted within 1.32 times the cation's usual distance to its three nearest anions, and their means are over the cations. The mean bond length averages each kind of bond's median. The formation energy is from the elements' crystals and molecules, whose runs had their own cutoff and k-meshes, with no correction. The electrons' responses are plain r²SCAN's. The spectrum is of independent electrons on a finer mesh, with the empty bands raised by HSE06's shift. Tauc's line is fitted where α is 30,000 to 200,000 per cm, and no gap is given where it ends well below the cells' lowest transitions. The index is at 633 nm, from ε∞ in a finite field, with that spectrum's dispersion.", "check_against_measurements": {"summary": "Against measurements on dense films and bulk glasses of oxides and oxynitrides, this method's mean error, and its root-mean-square error in a change, were: density 1% low and 5% (45 cases); Young's modulus 18% low and 21% (29 cases); index 1% high and 3% (34 cases); dielectric constant κ 3% low and 37% (76 cases); Tauc gap 13% low and 23% (31 cases, and 1 with no value). Over amorphous materials of all sorts, they were 1% high and 2% for 50 bond lengths, and 1% high and 13% for 53 coordination numbers. No formation energy or thermal conductivity was compared.", "properties": {"density": {"bar": "met", "least_change_taken_as_resolved": "12%"}, "Young's modulus": {"bar": "missed, with an error in a change of 21% (23% among films), against a bar of 11% and 64% for predicting no change", "least_change_taken_as_resolved": "26%"}, "refractive index": {"bar": "missed, with an error in a change of 4.1% among films, against a bar of 3.5% and 19% for predicting no change", "least_change_taken_as_resolved": "7%"}, "dielectric constant κ": {"bar": "missed, with an error in a change of 37% (45% among films), against a bar of 15% and 90% for predicting no change", "least_change_taken_as_resolved": "57%"}, "Tauc gap": {"bar": "missed, with an error in a change of 23%, against a bar of 9% and 39% for predicting no change", "least_change_taken_as_resolved": "26%"}, "mean bond length": {"bar": "missed, with an error in a change of 2.7% among films, against a bar of 2% and 22% for predicting no change", "least_change_taken_as_resolved": "4%"}, "mean coordination number": {"bar": "missed, with an error in a change of 13% (15% among films), against a bar of 10% and 69% for predicting no change", "least_change_taken_as_resolved": "17%"}}}, "atoms_in_the_cell": {"B": 2, "O": 65, "Si": 30, "Sr": 2}, "density_g_per_cm3": 2.246, "youngs_modulus_gpa": 65.619, "mean_coordination": 4.029, "mean_bond_length_angstrom": 1.698, "formation_energy_ev_per_atom": -2.951, "static_dielectric_constant": 4.414, "refractive_index": 1.463, "tauc_gap_ev": 7.233, "bulk_modulus_gpa": 43.04, "shear_modulus_gpa": 26.334, "electronic_dielectric_constant": 2.117, "hse06_gap_between_levels_at_gamma_ev": 4.852, "failures": [], "structure_from_the_learned_potential": {"cubic_cell_side_angstrom": 11.547, "positions_angstrom": {"B": [[1.023, 9.126, 3.331], [5.008, 2.042, 0.513]], "O": [[11.034, 6.44, 1.95], [4.453, 8.465, 2.724], [0.306, 4.236, 0.681], [2.543, 4.796, 1.88], [8.825, 7.584, 7.713], [11.068, 0.77, 2.866], [7.15, 6.3, 3.047], [1.299, 7.249, 9.955], [11.378, 8.89, 2.776], [8.126, 10.907, 8.294], [2.906, 2.814, 6.421], [0.437, 4.339, 3.321], [5.988, 9.531, 1.01], [10.88, 10.134, 8.487], [2.05, 5.158, 8.547], [0.828, 0.259, 9.847], [1.32, 10.413, 3.669], [5.545, 2.609, 6.765], [7.0, 8.851, 3.427], [7.352, 7.183, 5.513], [5.526, 10.31, 10.069], [2.22, 7.689, 7.565], [2.534, 5.315, 4.548], [9.541, 8.434, 1.042], [7.723, 1.928, 8.111], [9.289, 7.611, 3.619], [5.444, 1.225, 9.05], [5.647, 5.158, 1.247], [3.299, 11.469, 9.482], [9.521, 0.909, 6.643], [9.925, 0.922, 9.362], [2.113, 2.31, 1.111], [10.775, 10.867, 5.033], [5.59, 2.953, 11.263], [1.953, 8.134, 3.55], [7.153, 3.697, 2.82], [2.715, 4.187, 10.885], [7.995, 9.821, 11.022], [3.803, 0.669, 5.298], [2.738, 2.878, 3.585], [3.138, 0.399, 2.818], [4.728, 0.79, 0.026], [7.842, 4.024, 0.315], [10.504, 10.53, 11.138], [6.506, 9.011, 7.187], [5.024, 5.031, 3.835], [6.242, 7.878, 10.396], [1.991, 2.416, 9.148], [3.603, 9.796, 4.789], [8.831, 1.913, 1.712], [1.194, 1.135, 4.979], [2.085, 0.488, 7.345], [9.052, 10.896, 1.746], [6.286, 6.655, 7.982], [4.635, 2.33, 1.798], [9.636, 4.308, 2.219], [5.397, 10.872, 3.307], [4.093, 7.278, 5.049], [4.141, 3.706, 8.629], [4.027, 6.908, 9.308], [4.43, 4.989, 6.367], [6.069, 5.294, 10.201], [6.165, 0.06, 6.825], [8.769, 0.687, 4.047], [8.26, 10.31, 5.738]], "Si": [[10.901, 11.15, 9.672], [7.386, 7.53, 7.131], [3.143, 1.937, 2.321], [3.983, 11.233, 4.025], [6.232, 1.479, 7.676], [6.289, 4.4, 11.506], [4.782, 0.199, 10.074], [5.629, 6.67, 9.471], [7.711, 7.493, 3.968], [9.443, 0.685, 2.564], [2.37, 6.779, 8.903], [4.056, 5.649, 4.964], [11.122, 4.838, 2.022], [2.053, 4.347, 3.375], [0.325, 0.07, 4.108], [2.016, 0.813, 8.96], [9.288, 9.934, 0.454], [5.765, 9.438, 2.591], [8.367, 3.457, 1.754], [6.457, 9.345, 11.017], [6.215, 5.031, 2.76], [10.275, 7.799, 2.34], [1.896, 3.891, 0.678], [7.276, 10.414, 7.017], [3.486, 8.359, 4.004], [8.9, 0.804, 8.148], [2.672, 3.882, 9.298], [9.323, 11.475, 5.374], [2.461, 1.319, 5.98], [4.25, 3.535, 7.029]], "Sr": [[11.122, 7.897, 8.336], [3.879, 9.269, 7.432]]}}, "structure_relaxed_by_dft": {"cubic_cell_side_angstrom": 11.541, "positions_angstrom": {"B": [[1.033, 9.134, 3.347], [5.0, 2.043, 0.499]], "O": [[11.057, 6.451, 1.973], [4.483, 8.474, 2.732], [0.313, 4.251, 0.687], [2.543, 4.809, 1.896], [8.762, 7.64, 7.69], [11.073, 0.782, 2.865], [7.124, 6.318, 3.022], [1.269, 7.211, 9.947], [11.361, 8.896, 2.834], [8.096, 10.868, 8.282], [2.919, 2.825, 6.431], [0.435, 4.333, 3.329], [5.99, 9.558, 1.002], [10.915, 10.082, 8.448], [2.047, 5.133, 8.533], [0.829, 0.239, 9.834], [1.335, 10.425, 3.684], [5.567, 2.637, 6.757], [7.036, 8.868, 3.4], [7.294, 7.179, 5.494], [5.557, 10.321, 10.051], [2.233, 7.661, 7.549], [2.528, 5.317, 4.567], [9.53, 8.421, 1.086], [7.72, 1.904, 8.144], [9.289, 7.573, 3.65], [5.397, 1.221, 9.008], [5.625, 5.142, 1.244], [3.295, 11.423, 9.47], [9.49, 0.882, 6.643], [9.919, 0.853, 9.366], [2.117, 2.324, 1.118], [10.773, 10.867, 5.027], [5.589, 2.952, 11.241], [1.972, 8.146, 3.549], [7.149, 3.709, 2.824], [2.729, 4.192, 10.887], [8.008, 9.786, 11.017], [3.811, 0.683, 5.298], [2.748, 2.882, 3.593], [3.15, 0.404, 2.817], [4.702, 0.796, 0.005], [7.834, 4.03, 0.319], [10.526, 10.451, 11.11], [6.435, 9.02, 7.145], [5.01, 5.031, 3.839], [6.215, 7.878, 10.396], [2.025, 2.397, 9.161], [3.621, 9.806, 4.791], [8.838, 1.93, 1.717], [1.194, 1.154, 4.987], [2.101, 0.486, 7.339], [9.07, 10.908, 1.712], [6.246, 6.664, 7.977], [4.639, 2.335, 1.79], [9.629, 4.332, 2.216], [5.418, 10.884, 3.315], [4.098, 7.284, 5.051], [4.161, 3.714, 8.639], [3.998, 6.874, 9.335], [4.435, 5.006, 6.378], [6.077, 5.301, 10.195], [6.177, 0.084, 6.788], [8.767, 0.672, 4.032], [8.247, 10.281, 5.718]], "Si": [[10.916, 11.085, 9.649], [7.321, 7.544, 7.108], [3.15, 1.943, 2.322], [4.0, 11.243, 4.026], [6.233, 1.487, 7.662], [6.28, 4.399, 11.494], [4.773, 0.191, 10.054], [5.601, 6.669, 9.472], [7.698, 7.492, 3.961], [9.45, 0.692, 2.552], [2.352, 6.762, 8.898], [4.053, 5.658, 4.975], [11.123, 4.847, 2.028], [2.053, 4.348, 3.39], [0.332, 0.085, 4.112], [2.022, 0.795, 8.957], [9.301, 9.905, 0.451], [5.786, 9.457, 2.585], [8.364, 3.471, 1.758], [6.46, 9.345, 11.008], [6.198, 5.037, 2.758], [10.278, 7.795, 2.379], [1.905, 3.908, 0.684], [7.251, 10.401, 6.989], [3.506, 8.369, 4.003], [8.887, 0.765, 8.155], [2.685, 3.876, 9.301], [9.309, 11.452, 5.363], [2.471, 1.333, 5.98], [4.265, 3.55, 7.035]], "Sr": [[11.08, 7.813, 8.312], [3.811, 9.308, 7.434]]}}, "run_times": ["melt and quench on the learned potential PET-MAD-S 1.6 (with VASP's single points, to correct its pressure), 6 runs (99 atoms): 5,548 to 9,981 s each on 4 vCPUs (AMD EPYC).", "r²SCAN+rVV10 relaxation in VASP, 6 runs (99 atoms): 195 to 777 s each on 16 vCPUs (AMD EPYC).", "r²SCAN response to a field in VASP, 4 runs (99 atoms): 772 to 1,520 s each on 16 vCPUs (AMD EPYC, Intel Xeon).", "r²SCAN+rVV10 force constants in VASP, 4 runs (99 atoms): 392 to 786 s each on 16 vCPUs (AMD EPYC, Intel Xeon).", "r²SCAN+rVV10 elastic constants in VASP, 6 runs (99 atoms): 654 to 1,378 s each on 16 vCPUs (AMD EPYC, Intel Xeon).", "HSE06 levels in VASP, 4 runs (99 atoms): 118 to 239 s each on 16 vCPUs (AMD EPYC, Intel Xeon).", "r²SCAN optical spectrum in VASP, 4 runs (99 atoms): 479 to 695 s each on 16 vCPUs (AMD EPYC, Intel Xeon).", "r²SCAN response to a field in VASP (again, by damped steps, as the Born charges had missed their sum rule), 3 runs (99 atoms): 1,094 to 2,469 s each on 16 vCPUs (AMD EPYC, Intel Xeon)."]}